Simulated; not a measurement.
{"formula": "BaZnAsF", "space_group": "P4/nmm", "property": "Bader charges", "method": {"name": "r²SCAN, with Bader's analysis of the density", "program": "our DFT code", "known_error": "In our tests on over 100 crystals, our DFT code's and VASP's mean charges of an element differed by 0.01 e in the median, and by about 0.3 e at most, in perchlorates, where our DFT code's match a calculation with all the electrons."}, "notes": ["A Bader charge is not an oxidation state: in a salt it's usually smaller, and in an alloy it also counts how the atoms share the space.", "Our own script averages the atoms' charges, and gives any maximum of the density on a bond between two like atoms of a non-metal or metalloid to those atoms."], "structure": {"origin_choice": 2, "cell": {"a": 4.234, "c": 9.565}, "sites": [["Ba", "2c", 0.25, 0.25, 0.3366], ["Zn", "2a", 0.75, 0.25, 0], ["As", "2c", 0.25, 0.25, 0.8455], ["F", "2b", 0.75, 0.25, 0.5]], "relaxed_in": "r²SCAN", "starting_structure": "a calculated one from the Materials Project"}, "values": {"mean_charges_e": {"Ba": 1.56, "Zn": 0.53, "As": -1.23, "F": -0.86}, "mean_basin_volumes_Å3": {"Ba": 24.8, "Zn": 14.9, "As": 31.1, "F": 14.9}}, "ground_state": {"method": "r²SCAN", "program": "our DFT code", "energy_above_hull_meV_per_atom": 0, "magnetic_order": "none"}, "notes_on_the_results": {"notes": ["The remaining notes are on the crystal's structure and ground state.", "At its size, the gap in r²SCAN is typically 20 to 40% too narrow, by our tests, and can be under half the real one."]}, "run_times": {"this_property": ["Our DFT code, r²SCAN single point with Bader charges (8 atoms, 256 k-points): 9 s on 4 vCPUs (AMD EPYC)."]}}